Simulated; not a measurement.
{"formula": "TlNdTe2", "space_group": "R-3m", "property": "phonon spectrum", "method": {"name": "harmonic phonons by finite displacements in r²SCAN+rVV10", "program": "Our DFT code for the forces and phonopy 4.13 for the interpolation, with our own scripts for the force constants and sums", "known_error": "In our tests of r²SCAN on insulators without moments, the highest optical frequency at Γ, without any longitudinal shift, was typically 1.3% from the measured one (91 crystals) and the entropy at 298 K 1.2% (62), with nine in ten within about 6 and 4%, but one soft polar mode was 30% too low."}, "notes": ["The force constants are from frozen waves at 4 distinct wavevectors, on a superlattice that is at least 9 Å across.", "The LO–TO splitting is from Born charges and ε∞ found by perturbation theory in our DFT code with r²SCAN.", "The optical frequencies at Γ are without the shift of the longitudinal modes.", "On a superlattice under 10 Å across the displacements may be off by 5% or more, since it has few of the long waves on which they rest.", "The sums over the modes are given whether or not the crystal survives to each temperature, and leave out anharmonicity and thermal expansion.", "The sums also lack the part of the 4f electrons that are held in the core.", "An instability between the calculated wavevectors could be missed, as could a weak one to a uniform strain.", "The Debye temperature is that of a Debye spectrum with the same mean frequency, and can lie far from the usual one, which rests on the sound waves.", "The dispersion's lines are in the reciprocal axes of the conventional cell, and run from Γ up to the wave that doubles the primitive cell. A point with * is interpolated, which is least sure for the lowest branches, and can make a real mode imaginary. At ζ = 0 the longitudinal modes have their shift for that direction. On a superlattice under 10 Å across, a low mode with * can be off by half or more, as one was in our test of HfVGe.", "Wavevectors q are in the reciprocal axes of the conventional cell.", "The vibrations are calculated without spin–orbit coupling, which can shift them with such heavy atoms.", "Our tests of these vibrations against measurement had no crystal with a partly filled 4f shell in the core.", "The remaining notes are on the crystal's structure and ground state.", "Nd is calculated as trivalent, with its 4f electrons held in the core, so their moment and levels are left out. Its PAW file is pslibrary's, regenerated with an added f projector that was set by agreement with VASP.", "Without spin–orbit coupling, a narrow gap in r²SCAN+rVV10 of a compound of Sb, Te, Hg or Tl can be too wide as well as too narrow.", "With spin–orbit coupling a gap in r²SCAN+rVV10 is usually too narrow, so it needn't be nearer the real one than the gap without.", "The ground state's values with spin–orbit coupling are our DFT code's without it, plus the changes that VASP finds in r²SCAN, since our DFT code can't add it with our PAW files that hold 4f electrons in the core."], "caution": "The crystal's structure or ground state is in some doubt; see the notes after the results.", "structure": {"cell": {"a": 4.529, "c": 24.226}, "sites": [["Tl", "3a", 0, 0, 0], ["Nd", "3b", 0, 0, 0.5], ["Te", "6c", 0, 0, 0.2412]], "relaxed_in": "r²SCAN+rVV10", "starting_structure": "a calculated one from the Materials Project"}, "values": {"has_imaginary_modes": false, "highest_frequency_cm-1": 160, "optical_frequencies_at_gamma_cm-1": [45, 45, 62, 95, 95, 105, 105, 115, 142], "highest_longitudinal_frequency_at_gamma_cm-1": 160, "frequencies_at_zone_boundary_cm-1": {"q = (0, 1/2, 1)": [32, 33, 40, 58, 60, 84, 94, 100, 104, 112, 114, 136], "q = (0, 0, 3/2)": [35, 35, 36, 36, 49, 60, 93, 93, 106, 106, 119, 160], "q = (1/2, 0, 1/2)": [37, 40, 49, 55, 59, 83, 89, 92, 106, 114, 114, 143]}, "dispersion_cm-1": {"(ζ, 0, 0)": {"ζ = 0": [0, 0, 0, 45, 47, 62, 95, 95, 105, 115, 142, 150], "ζ = 3/8*": [36, 41, 43, 56, 58, 80, 90, 96, 107, 110, 116, 144], "ζ = 3/4*": [28, 33, 43, 52, 59, 72, 89, 103, 107, 110, 129, 135], "ζ = 9/8*": [29, 34, 42, 43, 48, 62, 91, 96, 107, 111, 124, 151], "ζ = 3/2": [32, 33, 40, 58, 60, 84, 94, 100, 104, 112, 114, 136]}, "(ζ, ζ, 0)": {"ζ = 0": [0, 0, 0, 45, 47, 62, 95, 95, 105, 115, 142, 150], "ζ = 1/6*": [32, 39, 41, 57, 61, 71, 90, 91, 107, 112, 128, 141], "ζ = 1/4*": [37, 39, 40, 54, 74, 79, 89, 91, 108, 114, 123, 132], "ζ = 1/3*": [38, 41, 42, 52, 81, 82, 92, 93, 100, 115, 124, 125], "ζ = 1/2": [32, 33, 40, 58, 60, 84, 94, 100, 104, 112, 114, 136]}, "(0, 0, ζ)": {"ζ = 0": [0, 0, 0, 45, 45, 84, 95, 95, 105, 105, 115, 160], "ζ = 3/8*": [10, 10, 14, 45, 45, 82, 95, 95, 105, 105, 116, 160], "ζ = 3/4*": [20, 20, 28, 43, 43, 75, 94, 94, 105, 105, 117, 160], "ζ = 9/8*": [28, 28, 40, 40, 41, 67, 94, 94, 106, 106, 119, 160], "ζ = 3/2": [35, 35, 36, 36, 49, 60, 93, 93, 106, 106, 119, 160]}}, "density_of_states": {"bin_width_cm-1": 10, "percent_of_modes": [0, 0, 2, 14, 11, 10, 6, 4, 8, 12, 10, 10, 4, 5, 3, 0]}, "mean_frequency_cm-1": 81, "mean_frequency_by_element_cm-1": {"Tl": 43, "Nd": 97, "Te": 91}, "debye_temperature_of_the_mean_frequency_K": 155, "widest_gap_cm-1": 0, "zero_point_energy_meV_per_atom": 15.0, "vibrational_free_energy_meV_per_atom": {"50 K": 13, "100 K": 3, "200 K": -33, "298 K": -80, "600 K": -271, "1000 K": -583}, "vibrational_entropy_J_per_K_mol_atoms": {"50 K": 11.9, "100 K": 25.4, "200 K": 41.5, "298 K": 51.2, "600 K": 68.5, "1000 K": 81.3}, "isochoric_heat_capacity_J_per_K_mol_atoms": {"50 K": 16.1, "100 K": 22.0, "200 K": 24.1, "298 K": 24.6, "600 K": 24.9, "1000 K": 24.9}, "isochoric_specific_heat_at_298_K_J_per_g_K": 0.163, "mean_on_site_force_constant_N_per_m": {"Tl": 25, "Nd": 90, "Te": 68}, "rms_displacement_along_one_axis_at_298_K_Å": {"Tl": 0.15, "Nd": 0.101, "Te": 0.104}, "rms_displacement_along_one_axis_at_0_K_Å": {"Tl": 0.045, "Nd": 0.038, "Te": 0.04}, "rms_displacement_by_axis_at_298_K_Å": {"Tl": {"c": 0.146, "perpendicular to c": 0.153}, "Nd": {"c": 0.115, "perpendicular to c": 0.094}, "Te": {"c": 0.107, "perpendicular to c": 0.102}}}, "ground_state": {"method": "r²SCAN+rVV10", "program": "our DFT code", "energy_above_hull_meV_per_atom": 0, "magnetic_order_without_4f_moments": "none"}, "notes_on_the_results": {"notes": ["The zone's boundary is listed only where a wave doubles the cell. The softest mode there has 66% of its kinetic energy on Tl, 21% on Te and 13% on Nd. Tl moves furthest.", "The spectrum has no gap wider than 6 cm⁻¹.", "The remaining notes are on the crystal's structure and ground state.", "The ground state's band edges weren't searched for again with spin–orbit coupling, so its gap with that may be too wide."]}, "run_times": {"this_property": ["Our DFT code, r²SCAN+rVV10 single point (4 atoms, 392 k-points): 15 s on 4 vCPUs (AMD EPYC).", "Our DFT code, r²SCAN+rVV10 single point, 18 runs: from 11 s (4 atoms, 392 k-points) to 29 s (8 atoms, 196 k-points) on 16 vCPUs (AMD EPYC), summing to 6.5 min.", "Our DFT code, r²SCAN DFPT permittivity and Born charges with their ground state (4 atoms, 196 k-points, 256-point k-mesh for the field's response in a reduced basis, 2,160-point k-mesh for the sum of the electric susceptibility): 4.0 min on 4 vCPUs (AMD EPYC).", "phonopy, phonon spectrum and thermal properties from given force constants (4 atoms): 2 s on 4 vCPUs (AMD EPYC).", "phonopy, phonon density of states from given force constants (4 atoms): 2 s on 4 vCPUs (AMD EPYC).", "phonopy, phonon dispersion from given force constants (4 atoms): 2 s on 4 vCPUs (AMD EPYC).", "Together these used 2.0 vCPU-hours."]}}